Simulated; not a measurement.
{"formula": "CsCaCl3", "space_group": "Pm-3m", "property": "relaxed structure and ground state", "method": {"name": "AM05", "program": "VASP 6.6.1", "in_general": "The crystal is relaxed with density functional theory in VASP, a plane-wave PAW code, using AM05, a GGA functional, with spin. DFT starts from a learned potential's guess (PET-MAD or PET-OMat) where that lies near the starting structure, and from the starting structure too where the guess goes far. A few collinear magnetic orders are tried wherever a moment survives, and the relaxation keeps the starting symmetry unless such an order lowers it. All this is at 0 K, for perfectly ordered crystals, without zero-point energy, spin–orbit coupling, a Hubbard U or long-range dispersion forces. VASP gives the energies, forces and stresses, and our own optimiser moves the atoms and the cell, with the stress corrected for the finite cutoff."}, "structure": {"cell": {"a": 5.415}, "sites": [["Cs", "1a", 0, 0, 0], ["Ca", "1b", 0.5, 0.5, 0.5], ["Cl", "3c", 0, 0.5, 0.5]], "relaxed_in": "AM05", "starting_structure": "the ideal cubic perovskite, at the Materials Project's calculated volume", "before_relaxation": {"space_group": "Pm-3m", "cell": {"a": 5.418}, "sites": [["Cs", "1a", 0, 0, 0], ["Ca", "1b", 0.5, 0.5, 0.5], ["Cl", "3c", 0, 0.5, 0.5]]}}, "values": {"volume_Å3_per_atom": 31.75, "density_g_per_cm3": 2.92, "band_gap_eV": 5.45, "least_direct_gap_eV": 5.66, "magnetic_order": "none"}, "notes_on_the_results": {"notes": ["Relaxed CsCaCl₃: space group Pm-3m, 5 atoms in the primitive cell, 31.75 Å³ per atom, 2.92 g/cm³", "Neighbours: Cs has 12 Cl at 3.83 Å [CsCl₁₂ cuboctahedron]. Ca has 6 Cl at 2.71 Å [CaCl₆ octahedron]. Cl has 2 Ca at 2.71 Å (180° apart) and 4 Cs at 3.83 Å.", "Elemental Cl couldn't be calculated in AM05, so there is no formation energy.", "Magnetism: no moments survive from a start with parallel spins.", "Band gap (AM05): 5.45 eV, indirect, from R to Γ. The least direct gap is 5.66 eV, at Γ."]}, "run_times": {"this_calculation": ["The learned potential PET-MAD, first guess at the structure, which DFT may not use (5 atoms): 10 s on 4 vCPUs (AMD EPYC).", "VASP, AM05 single point, 2 runs (5 atoms): 19 s (128 k-points) and 20 s (32 k-points, spin-polarised, light settings) on 16 vCPUs (AMD EPYC).", "The learned potential PET-OMat, finite-difference Hessian to precondition DFT's relaxation (5 atoms): 13 s on 4 vCPUs (AMD EPYC).", "VASP, AM05 relaxation (5 atoms, 32 k-points, 3 steps): 31 s on 16 vCPUs (AMD EPYC).", "VASP, AM05 single point with band energies (5 atoms, 54 k-points, bands at 46 k-points): 35 s on 16 vCPUs (AMD EPYC).", "Together these used 30 vCPU-minutes."]}}